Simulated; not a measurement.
{"formula": "TiSn9O20", "space_group": "C2/m", "property": "doping limits", "method": {"name": "r²SCAN supercells of the charged native defects, at one k-point, corrected for their size, and set against HSE06's band edges", "program": "VASP 6.6.1, with our DFT code for the band edges and the permittivity, and pydefect 0.10.1 for the correction", "known_error": "Where two crystals' limits differed by 0.75 eV or more, the one with the lower value had reached the higher measured carrier density in 26 of 26 p-type pairs, mostly against three oxides, and 36 of 47 n-type ones, and in wide gaps the limits can be too hopeful by 0.7 eV or more."}, "notes": ["The limits are from vacancies of Ti, Sn and O; interstitial Ti, Sn and O; the antisites O on Ti, O on Sn, Ti on O, Sn on O and Sn on Ti. Of the sites of Sn and O, only three each were calculated. Net charges are in brackets, with any spin. With its electrons paired, each is taken at its usual charges, or, if it has none, at growing charges of both signs, up to one that is too great for it, and beyond 4 only as far as its ions' full charges lead. Unpaired electrons are tried where one of those states has a level for them. A listed state needn't be the defect's stable one anywhere in the gap, and at a high charge may include carriers that the host traps beside it. The supercell has 90 atoms, and its images lie 10.0 Å apart. There, at one mean-value k-point, away from Γ, VASP relaxed 123 defect structures with PBEsol, and then, with r²SCAN, each defect's best at each charge that it held. A relaxation stops, often at its first step in the second functional, once it is predicted to gain under 4 meV more in the first or 8 meV in the second, and that gain is counted. One that runs out of steps may have up to 50 meV left. The size correction (after Kumagai and Oba) uses a static permittivity of 12.7 to 17.0 by axis.", "A limit is the Fermi level at which the first of these native defects costs nothing, and says nothing of whether a dopant dissolves or is shallow.", "But for a few atoms, the crystal's cell is nearly 5 copies of a smaller one. The smaller cell's bands and phonon branches are folded into this one's zone, so a gap may be direct, or a state or mode lie at Γ, only by that folding.", "The remaining notes are on the crystal's structure and ground state.", "The gap in r²SCAN is typically 20 to 30% too narrow, by our tests."], "caution": "Some of these results are doubtful; see the notes after them.", "structure": {"cell": {"a": 14.379, "b": 6.705, "c": 7.425, "beta": 92.48}, "sites": [["Ti", "2a", 0, 0, 0], ["Sn", "2c", 0, 0, 0.5], ["Sn", "4i", 0.1976, 0, 0.1988], ["Sn", "4i", 0.1994, 0, 0.7015], ["Sn", "4i", 0.3992, 0, 0.4013], ["Sn", "4i", 0.4012, 0, 0.9022], ["O", "4g", 0, 0.2987, 0], ["O", "4i", 0.0565, 0, 0.2469], ["O", "4i", 0.1329, 0, 0.9428], ["O", "4i", 0.2599, 0, 0.4554], ["O", "4i", 0.338, 0, 0.1451], ["O", "4i", 0.4618, 0, 0.6567], ["O", "8j", 0.1009, 0.1946, 0.5952], ["O", "8j", 0.1999, 0.3056, 0.1976]], "relaxed_in": "r²SCAN", "starting_structure": "a calculated one from the Materials Project"}, "values": {"host_band_gap_eV": 3.27, "p_type_limit_above_valence_band_eV": 0.83, "n_type_limit_below_conduction_band_eV": -1.54, "growth_for_these_limits": "the best for each doping", "are_only_lower_bounds": true}, "ground_state": {"method": "r²SCAN", "program": "our DFT code", "energy_above_hull_meV_per_atom": 11, "magnetic_order": "none"}, "notes_on_the_results": {"notes": ["Aligned by the mean electrostatic potential, HSE06's valence-band top lies 0.87 eV below r²SCAN's, and its conduction-band bottom 0.17 eV above r²SCAN's, whose gap is 2.23 eV with the supercell's settings. These values leave out spin–orbit coupling, which hardly changes the ground state's gap. HSE06 can make a gap this wide too narrow, and both limits too hopeful. In our tests the limits were up to 0.7 eV too hopeful in main-group oxides and nitrides, and the gaps fell shortest in salts, while those of titanates and a tantalate were about right. The chemical potentials are bounded by the crystal's competing phases, calculated in our DFT code with r²SCAN at 0 K, and by O₂ at 1000 K and 1 bar, with free energies from CODATA and the NIST-JANAF tables. Any lower form of its own formula is ignored. These energies put the crystal 11 meV per atom above its competing phases of other formulas, which is within the functional's error, so it is taken as level with them, which narrows the chemical potentials' range or fixes them.", "p-type limit: 0.83 eV, counted from the valence-band top into the gap. With the Fermi level there, interstitial Ti (4+) costs nothing. This is with chemical potentials, counted from the elements at 0 K, of −7.78 eV for Ti, −3.41 eV for Sn and −1.10 eV for O, in equilibrium with O₂ gas at 1000 K and 1 bar, solid SnO₂ from the Materials Project and solid TiO₂ from the Materials Project.", "In that growth, with the Fermi level at the valence-band top, the formation energies, in the order in which the donors would pin it, are −3.34 eV for interstitial Ti (4+), −1.65 eV for the O vacancy (2+), −2.51 eV for interstitial Sn (4+), −3.02 eV for Ti on O (6+), −1.20 eV for interstitial Ti (3+, spin 1/2), −1.47 eV for Sn on O (4+), −1.60 eV for Sn on O (5+, spin 1/2), −1.38 eV for Ti on O (5+, spin 1/2), −1.32 eV for Sn on O (6+), 0.43 eV for interstitial Sn (3+, spin 1/2), 0.61 eV for Ti on O (4+), 1.54 eV for Sn on O (3+, spin 1/2), 2.50 eV for Ti on O (3+, spin 1/2), 3.59 eV for interstitial Sn (2+), 4.05 eV for Sn on O (2+), 4.72 eV for Ti on O (2+), 7.51 eV for Ti on O (+, spin 1/2), 8.63 eV for O on Sn (+, spin 1/2) and 8.86 eV for O on Ti (+, spin 1/2). Where a defect costs more at a greater charge, by these energies it never takes that charge with the Fermi level in the gap. Interstitial Ti (4+) has 6 O at 1.84 to 2.12 Å.", "n-type limit: −1.54 eV, counted from the conduction-band bottom into the gap, and so inside the band. Only with the Fermi level there would the Sn vacancy (4−) cost nothing. This is with chemical potentials, counted from the elements at 0 K, of −4.37 eV for Ti, 0.00 eV for Sn and −2.80 eV for O, in equilibrium with elemental Sn, solid SnO₂ from the Materials Project and solid TiO₂ from the Materials Project.", "In that growth, with the Fermi level at the conduction-band bottom, the formation energies, in the order in which the acceptors would pin it, are 6.15 eV for the Sn vacancy (4−), 6.98 eV for the Ti vacancy (4−), 4.79 eV for interstitial O (2−), 7.32 eV for the Sn vacancy (3−, spin 1/2), 8.01 eV for the Ti vacancy (3−, spin 1/2), 10.80 eV for O on Sn (4−), 11.89 eV for O on Ti (4−), 10.98 eV for O on Sn (3−, spin 1/2), 11.83 eV for O on Ti (3−, spin 1/2), 4.85 eV for interstitial O (−, spin 1/2), 11.33 eV for O on Sn (2−), 12.06 eV for O on Ti (2−), 12.74 eV for O on Sn (−, spin 1/2) and 13.19 eV for O on Ti (−, spin 1/2). Where a defect costs more at a greater charge, by these energies it never takes that charge with the Fermi level in the gap. Around the Sn vacancy (4−), its 6 nearest O (at first 2.06 Å away) move about 0.15 Å outwards.", "O on Ti (2+) and O on Sn (2+) are left out, since each doesn't hold that charge here, and takes electrons from the valence band or from distant atoms. O on Ti (6−), O on Ti (5−), O on Sn (6−), O on Sn (5−), Ti on O (2−), Ti on O (−), Sn on O (2−), Sn on O (−), Sn on Ti (2−) and Sn on Ti (−) are left out, since each doesn't hold that charge here, and gives electrons to the conduction band or to distant atoms. Whether a defect holds a charge was tested only in PBEsol or r²SCAN, so a state that is left out might be held with the Fermi level between r²SCAN's band edge and HSE06's. Both limits lie beyond r²SCAN's own band edges, so such a state could pin the Fermi level sooner. Ti on Sn wasn't calculated, being neutral at the ions' usual charges. But such an added ion may take another charge, so a limit may be too hopeful. A hole or an electron in a wide orbital that is made of a band's own states is taken to move with that band's edge from r²SCAN to HSE06. The formation energies above include that change, which is 0.34 eV for interstitial Sn (2+) and 0.17 eV for interstitial Sn (3+, spin 1/2). Far inside a band, a charge state that wasn't calculated can form first. So may one that the defect doesn't hold at the band's edge. Such a limit can therefore be too hopeful, by up to about 1 eV.", "A separate study of Ti on Sn found a state at a charge of −1 that isn't counted here. In the same growth it would put the n-type limit at −0.60 eV, so the one that is given may be too hopeful."]}, "run_times": {"this_property": ["Our DFT code, r²SCAN single point (30 atoms, 36 k-points): 18 s on 4 vCPUs (Intel Xeon).", "Our DFT code, HSE06 single point (30 atoms, 36 k-points): 89 s on 16 vCPUs (AMD EPYC).", "Our DFT code, r²SCAN single point with band energies (30 atoms, 50 k-points, bands at 4 k-points): 29 s on 4 vCPUs (Intel Xeon Platinum 8488C).", "Our DFT code, r²SCAN DFPT Γ-point phonons, permittivity and Born charges with their ground state (30 atoms, 48 k-points, further k-points of its own for the field's response): 3.4 min on 16 vCPUs (AMD EPYC).", "pydefect, finite-size charge corrections, 157 runs: 2 to 5 s each on 4 vCPUs (Intel Xeon), summing to 7.1 min.", "Its runs, timed or not, include those on the perfect crystal, and any on an element, but not those behind its hull of competing phases."]}}